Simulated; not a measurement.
{"fragment": "SiCl3OCH(CH3)2", "formula": "SiC3H7OCl3", "face": "C54-TiSi₂(111)", "about": "Part of a network of reactions for the thermal atomic layer deposition of TiSi2 on itself. The slab was cut from the crystal at rev-vdW-DF2's lattice (a = 4.805, b = 8.267, c = 8.541 Å), and is 6.9 Å thick, with its lowest 42% of atoms held and Si outermost. In rev-vdW-DF2 it had the lowest surface energy of 26 endings of 9 low-index faces that aren't polar, each in its smallest cell, at chemical potentials midway between those of the film's equilibria with its two neighbouring solids. In rev-vdW-DF2's tests of this slab with Cl, CO and an adatom, a finer k-mesh than the energies' moved an energy of adsorption by up to 0.01 eV (1.1%), a wider cell (where the site was the same) by 0.006 eV (0.5%), and more held layers by 0.04 eV (3.5%), where the percentages are of those energies' mean size. The film is taken to be this form of the crystal, though it may grow in another, or be amorphous.", "method": "Plane-wave PAW DFT. rev-vdW-DF2 made the structures and vibrations, from starts that learned potentials proposed, and r²SCAN+rVV10, optB88-vdW and RPBE are single points on those structures. optB88-vdW is close kin to rev-vdW-DF2, so their agreement shows little, and RPBE has no dispersion, so it binds large fragments too weakly. A star marks what is adsorbed. Each fragment is alone in its cell on a clean face, where a film that grows is crowded and rough. Energies are electronic, with no zero-point energy unless they say so. The slab is Ti24Si48, with its lowest 30 atoms held, in a cell of 1.36 nm² by 25 Å, with a dipole correction. Its k-mesh is 2×2 shifted for structures and 3×3 for energies, which are extrapolated from a Gaussian smearing of 0.2 eV. Each energy had a search for lower electronic states. rev-vdW-DF2's also tested for a magnet, and the other methods have spin only where it found one. Free molecules and solids were relaxed in rev-vdW-DF2 too, in cells and meshes of their own, and each method has one cutoff for them and the slab. Atoms count as bonded within 1.22 times the sum of their covalent radii plus 0.1 Å, and hollows of different stacking aren't told apart. Wavenumbers are with the slab held still, so by the reduced mass the stretch of a bond to one of its atoms is too low, by up to about half where that atom is much the lighter.", "search": "The learned potential PET-MAD relaxed 112 starts, which were made by bringing the free molecule down onto the face, so a form that lies behind a barrier isn't among them. It then tried 96 changes to the lowest. Another learned potential relaxed 144 more starts. DFT relaxed 5 of the proposed structures.", "known_errors": ["Against 9 binding energies of H, O and small molecules on Ru, Rh and Ir, derived from measurements, the mean absolute error was 0.33 eV (29% of the mean size) in rev-vdW-DF2, 0.49 (43%) in r²SCAN+rVV10, 0.33 (29%) in optB88-vdW and 0.29 (25%) in RPBE. In rev-vdW-DF2, all of them were too strong. RPBE's error is mostly that of NH₃ and two alkanes, which it binds too weakly or not at all. In rev-vdW-DF2, 7 differences between them of over 0.2 eV (0.61 on average) were 25% off, and 100% had the right sign. So rev-vdW-DF2 missed our pass mark (0.2 eV and 25%, with differences under 50% off and 85% right in sign). Trends between faces are barely tested. No measured case had a halogen, a precursor or a large ligand, or was on Mo or a compound.", "A random 75 early fragments were searched again, about three times as hard and from another seed. In rev-vdW-DF2 that found a state over 0.1 eV lower (3% of a mean formation energy) in 6 of them, by at most 0.8 eV. The larger ones among them had had about 50 to 65 starts on PET-MAD, where later ones have 112."], "adsorption_energy_eV": {"reaction": "SiCl3OCH(CH3)2(g) → SiCl3OCH(CH3)2*", "rev-vdW-DF2": -0.58, "r²SCAN+rVV10": -0.58, "optB88-vdW": -0.74, "RPBE": 0.3, "range": "1.04 eV, 189% of their mean size (0.16 eV without RPBE)", "signs": "differ, but only by RPBE's"}, "formation_energy_eV": {"reaction": "3 CH4(g) + H2O(g) + SiH4(g) + 3 HCl(g) → SiCl3OCH(CH3)2* + 7 H2(g)", "rev-vdW-DF2": -1.85, "r²SCAN+rVV10": -1.8, "optB88-vdW": -2.16, "RPBE": 0.06, "range": "2.22 eV, 151% of their mean size (0.36 eV without RPBE)", "signs": "differ, but only by RPBE's"}, "desorption": {"about": "Whole, by detailed balance with an ideal gas, assuming that every collision sticks with no barrier, on 15 sites a nm². It may react sooner. The adsorbate's atoms vibrate harmonically on a rigid slab, with imaginary modes and those under 50 cm⁻¹ raised to that, which understates the entropy of what is loosely bound.", "°C": [200, 300, 400], "rev-vdW-DF2_zero_point_change_on_adsorbing_eV": 0.01, "free_energy_of_adsorption_at_10_Pa_eV": {"rev-vdW-DF2": [0.76, 1.02, 1.29], "r²SCAN+rVV10": [0.75, 1.02, 1.28], "optB88-vdW": [0.6, 0.87, 1.13]}, "log10_rate_constant_per_s": {"rev-vdW-DF2": [11.8, 12.7, 13.3], "r²SCAN+rVV10": [11.8, 12.7, 13.3], "optB88-vdW": [10.2, 11.3, 12.2], "range": [1.6, 1.4, 1.1]}, "unbound_at_this_structure_or_too_weakly_bound_for_a_rate_in": ["RPBE"]}, "in_rev-vdW-DF2": {"bonded": "no bond to the slab", "bonds_to_the_slab_Å": "none, and the nearest contact is 3.21 Å", "own_bonds_Å": {"C1–C5": 1.52, "C5–C7": 1.52, "C5–O11": 1.46, "O11–Si12": 1.61, "Si12–Cl13": 2.06, "Si12–Cl14": 2.03, "Si12–Cl15": 2.06}, "bader_charge_e": -0.08, "bader_charges_e": {"C1": 0.03, "C5": 0.45, "C7": 0.03, "O11": -1.34, "Si12": 2.97, "Cl13": -0.75, "Cl14": -0.73, "Cl15": -0.75}, "work_function_eV": {"clean": 4.68, "with_it": 4.81}, "largest_move_of_a_slab_atom_Å": 0.02, "wavenumbers_cm-1": "14 16 32 33 37 50 57 88 95 148 154 192 231 233 257 286 345 407 426 479 551 604 728 879 905 917 1019 1084 1127 1159 1312 1335 1351 1366 1421 1429 1435 1453 2862 2935 2940 3004 3008 3015 3018", "poses_and_their_eV_above_it_on_the_structures_mesh": [["no bond to the slab", 0.0], ["no bond to the slab", 0.03]], "structure_Å": "C1 0.00 0.00 3.31; H2 -0.62 0.47 2.53; H3 -0.40 0.29 4.30; H4 1.03 0.39 3.22; C5 -0.03 -1.51 3.16; H6 0.41 -1.79 2.18; C7 -1.42 -2.10 3.26; H8 -1.87 -1.85 4.24; H9 -1.39 -3.20 3.16; H10 -2.07 -1.70 2.47; O11 0.79 -2.09 4.22; Si12 2.14 -2.94 3.98; Cl13 1.80 -4.64 2.88; Cl14 2.87 -3.45 5.81; Cl15 3.55 -1.84 2.96"}, "run_times": ["a search for a fragment's poses with the learned potential PET-MAD (87 atoms): 524 s on 16 vCPUs (AMD EPYC).", "relaxations with a learned potential, and not DFT (87 atoms): 28 s on one shared H100.", "rev-vdW-DF2 relaxation of a slab, 6 runs (72 to 87 atoms): 25 to 186 s each on 16 vCPUs (AMD EPYC).", "rev-vdW-DF2 single point on a slab, with a search for lower electronic states, 3 runs (72 to 87 atoms): 14 to 272 s each on 16 vCPUs (AMD EPYC).", "r²SCAN+rVV10 single point on a slab, with a search for lower electronic states, 2 runs (72 to 87 atoms): 85 to 113 s each on 16 vCPUs (AMD EPYC).", "optB88-vdW single point on a slab, with a search for lower electronic states, 2 runs (72 to 87 atoms): 27 to 100 s each on 16 vCPUs (AMD EPYC).", "RPBE single point on a slab, with a search for lower electronic states, 2 runs (72 to 87 atoms): 19 to 63 s each on 16 vCPUs (AMD EPYC, Intel Xeon).", "rev-vdW-DF2 force constants of an adsorbate by finite differences in the DFT code, 3 runs (87 atoms): 645 to 944 s each on 16 vCPUs (AMD EPYC, Intel Xeon)."]}